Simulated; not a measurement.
{"formula": "Lu", "space_group": "P6_3/mmc", "property": "relaxed structure and ground state", "method": {"name": "r²SCAN+rVV10", "program": "dft", "in_general": "The crystal is relaxed with density functional theory in a plane-wave PAW code, using r²SCAN+rVV10, with spin. That is r²SCAN, a meta-GGA functional, with the nonlocal rVV10 term for dispersion forces. DFT starts from a learned potential's guess (PET-MAD or PET-OMat) where that lies near the starting structure, and from the starting structure too where the guess goes far. A few collinear magnetic orders are tried wherever a moment survives, and the relaxation keeps the starting symmetry unless such an order lowers it. All this is at 0 K, for perfectly ordered crystals, without zero-point energy, spin–orbit coupling or a Hubbard U."}, "values": {"volume_Å3_per_atom": 28.79, "density_g_per_cm3": 10.09, "formation_energy_eV_per_atom": 0.0, "cohesive_energy_eV_per_atom": 4.59, "band_gap_eV": 0.0, "magnetic_order": "ferromagnetic", "net_spin_moment_μB_per_formula_unit": 0.57, "largest_atomic_spin_moment_μB": 0.32}, "structure": {"cell": {"a": 3.456, "c": 5.568}, "sites": [["Lu", "2c", "1/3", "2/3", 0.25]], "relaxed_in": "r²SCAN+rVV10", "starting_structure": "a measured one from the Crystallography Open Database", "before_relaxation": {"space_group": "P6_3/mmc", "cell": {"a": 3.51, "c": 5.567}, "sites": [["Lu", "2c", "1/3", "2/3", 0.25]]}}, "measured": ["Measured at an unlisted temperature: a = 3.510 Å and c = 5.567 Å (Harris and Raynor, Journal of the Less-Common Metals 17, 336, 1969; COD 1538083). The relaxed volume is 3.0% smaller."], "notes_on_the_results": {"notes": ["Relaxed Lu: space group P6_3/mmc, 2 atoms in the primitive cell, 28.79 Å³ per atom, 10.09 g/cm³", "Neighbours: Lu has 12 Lu (6 at 3.42 and 6 at 3.46 Å) [anticuboctahedron].", "Formation energy: 0.000 eV per atom, from hcp Lu (space group P6_3/mmc, ferromagnetic in r²SCAN+rVV10, unlike the real metal; the moments lower it by about 25 meV per atom).", "Magnetism: ferromagnetic, with a net moment of 0.57 μB per formula unit (μ₀M = 0.233 T). The moments within atomic spheres, whose radii are about 0.4 of each atom's shortest bond and so grow with it, are Lu 0.32 μB.", "This is the lowest state found from eight collinear starts. On the structure relaxed from parallel spins, rougher runs with fewer k-points give the states these energies in meV per Lu, by the share of Lu–Lu pairs that are opposed: parallel, 0; half at 3.42 Å (0.2 μB on Lu), +13.1; no moments, +30. With each relaxed and with the full k-points, the best other state lies 10.7 meV per Lu higher.", "Band gap (r²SCAN+rVV10): none, so it is a metal. The density of states at the Fermi level, averaged over about 0.1 eV, is 0.81 per eV per atom. Its spin polarisation is 7%, in favour of the minority spin."]}, "run_times": {"this_calculation": ["r²SCAN+rVV10 single point, 13 runs: from 4 s (2 atoms, 1,152 k-points, light settings) to 5.8 min (4 atoms, 576 k-points, spin-polarised, light settings) on 4 vCPUs, summing to 15 min.", "r²SCAN+rVV10 single point, 3 runs (spin-polarised, light settings): from 45 s (4 atoms, 576 k-points) to 73 s (8 atoms, 288 k-points) on 16 vCPUs, summing to 3.0 min.", "r²SCAN+rVV10 relaxation, 2 runs (2 atoms): 23 s (2,025 k-points, 5 steps) and 45 s (1,764 k-points, spin-polarised, 4 steps) on 4 vCPUs (AMD EPYC).", "r²SCAN+rVV10 relaxation, 9 runs: from 11 s (2 atoms, 4,332 k-points, 4 steps) to 2.5 min (4 atoms, 2,166 k-points, spin-polarised, 5 steps) on 16 vCPUs, summing to 7.8 min.", "r²SCAN+rVV10 single point with band energies (2 atoms, 4,332 k-points, bands at 300 k-points, spin-polarised): 58 s on 4 vCPUs (AMD EPYC).", "Together these used 4.0 vCPU-hours."]}}